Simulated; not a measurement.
{"formula": "KI", "space_group": "Fm-3m", "property": "the elastic constants, and the bulk, shear and Young's moduli, in a hybrid", "method": {"name": "small strains in a hybrid, starting from the crystal as relaxed in HSEsol", "program": "dft", "run_in": "HSEsol", "as_run": ["The DFT code strained the relaxed crystal in HSEsol. Its stresses are corrected for a coarse k-mesh by runs of r²SCAN."], "in_general": "The crystal is strained slightly along each independent direction, in the hybrid that relaxed it and its own magnetic order. Each cell's atoms are relaxed on a coarse k-mesh, and r²SCAN's change of stress on a fine one corrects for that, except in a magnetic or correlated insulator, or where a strain nearly closes r²SCAN's gap. The moduli are Hill's means at 0 K. The DFT code relaxes the crystal and each strained cell's atoms, and gives the stresses. Our own scripts combine them and fit the constants."}, "notes": ["The DFT code strained the relaxed crystal in HSEsol. Its stresses are corrected for a coarse k-mesh by runs of r²SCAN."], "caution": "Some of these results are doubtful; see the notes after them.", "structure": {"cell": {"a": 7.024}, "sites": [["K", "4a", 0, 0, 0], ["I", "4b", 0.5, 0.5, 0.5]], "relaxed_in": "HSEsol", "starting_structure": "a measured one from the Crystallography Open Database"}, "values": {"bulk_modulus_in_GPa": 12, "shear_modulus_in_GPa": 6, "Young's_modulus_in_GPa": 16}, "notes_on_the_results": {"notes": ["Elastic constants in GPa (atoms relaxed under strains of about 1%): C₁₁ = 29.6, C₁₂ = 3.5, C₄₄ = 3.7.", "A polycrystal, by Hill's mean: bulk modulus 12.2 GPa, shear modulus 6.3 GPa, Young's modulus 16.2 GPa, Poisson's ratio 0.28. The crystal is so anisotropic that the mean is only a rough guide, since Reuss's and Voigt's bounds put the shear modulus between 5.2 and 7.4 GPa.", "Held at the hybrid's lattice and not its own, and with its atoms relaxed, r²SCAN gives a bulk modulus of 14.3 GPa and a shear modulus of 7.0 GPa."]}, "run_times": {"this_calculation": ["r²SCAN relaxation in a fixed cell for the elastic constants, 3 runs (2 atoms, 6×6×6 k-mesh, 1 step): 2 to 3 s each on 4 vCPUs (AMD EPYC), summing to 8 s.", "HSEsol relaxation in a fixed cell for the elastic constants, 2 runs (2 atoms, 4×4×4 k-mesh, 1 step): 5 to 6 s each on 16 vCPUs.", "r²SCAN single point for the elastic constants, 4 runs (2 atoms): from 2 s (4×4×4 k-mesh) to 2 s (6×6×6 k-mesh) on 4 vCPUs, summing to 8 s.", "Together these used 4.0 vCPU-minutes."]}}